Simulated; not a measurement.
{"formula": "La2Pd3Zn4Sn", "space_group": "P-4m2", "property": "electric field gradients and quadrupole couplings", "method": {"name": "r²SCAN", "program": "our DFT code", "known_error": "In our tests on 74 crystals, 83 quadrupole couplings of various elements lay typically 10% from the measured ones, and within 25% four times in five, though small ones can be far off."}, "notes": ["The gradients are for atoms at rest. Vzz is the tensor's principal value of largest size. A coupling is the size of eQVzz/h, for the isotope's tabulated quadrupole moment Q (Stone, IAEA, INDC(NDS)-0833, 2021). A site's number counts its element's sites in the structure's order.", "Spin–orbit coupling is left out, which can move the gradients at and beside Sn. In our tests it moved some heavy elements' by next to nothing, and Bi's in Bi₂Se₃ by over half."], "caution": "Some of these results are doubtful; see the notes after them.", "values": {"sites": {"La": {"Vzz_1e21_V_per_m2": 3.75, "asymmetry": 0.25, "Vzz_axis": "along c", "isotope": "139La", "quadrupole_coupling_size_MHz": 18.7, "highest_NQR_line_MHz": 3.98}, "Pd1": {"Vzz_1e21_V_per_m2": null}, "Pd2": {"Vzz_1e21_V_per_m2": -7.11, "asymmetry": 0.11, "isotope": "105Pd", "quadrupole_coupling_size_MHz": 113, "highest_NQR_line_MHz": 33.9}, "Zn1": {"Vzz_1e21_V_per_m2": null}, "Zn2": {"Vzz_1e21_V_per_m2": 0.86, "asymmetry": 0.0, "isotope": "67Zn", "quadrupole_coupling_size_MHz": 2.54, "highest_NQR_line_MHz": 0.762}, "Zn3": {"Vzz_1e21_V_per_m2": -2.95, "asymmetry": 0.3, "isotope": "67Zn", "quadrupole_coupling_size_MHz": 8.69, "highest_NQR_line_MHz": 2.56}, "Sn": {"Vzz_1e21_V_per_m2": -11.3, "asymmetry": 0.0}}}, "structure": {"cell": {"a": 4.263, "c": 11.063}, "sites": [["La", "2g", 0, 0.5, 0.2571], ["Pd", "1a", 0, 0, 0], ["Pd", "2g", 0, 0.5, 0.6276], ["Zn", "1c", 0.5, 0.5, 0.5], ["Zn", "1d", 0, 0, 0.5], ["Zn", "2g", 0, 0.5, 0.8557], ["Sn", "1b", 0.5, 0.5, 0]], "relaxed_in": "r²SCAN", "starting_structure": "a calculated one from the Alexandria database"}, "ground_state": {"method": "r²SCAN", "program": "our DFT code", "energy_above_hull_meV_per_atom": 70, "magnetic_order": "none"}, "notes_on_the_results": {"notes": ["In 10²¹ V/m², Vzz comes out as −0.29 (asymmetry 0.00) at Pd1 and +0.08 (asymmetry 0.00) at Zn1. That isn't given as a value, since it changes much with the k-points.", "The gradient at Pd2 is what is left of large parts that cancel. In our repeats of gradients over 0.3 × 10²¹ V/m² that passed our other checks, our DFT code's and VASP's sizes differed by over a quarter at 3 of 36 sites of Pd and 12 of 55 of Pt.", "At Pd2, Zn2, Zn3 and Sn, a coarser mesh of k-points may change the gradient by up to a quarter, or by 0.04 × 10²¹ V/m² where it is small."]}, "run_times": {"this_property": ["Our DFT code, r²SCAN single point with electric field gradients, 2 runs (10 atoms): 22 s (968 k-points) and 29 s (1,960 k-points) on 16 vCPUs (AMD EPYC)."]}}